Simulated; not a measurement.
{"subject": "A step of wet etching: the Si–N bond of Si(NH₂)₃–NH₂, attacked in water by H₃PO₄, with no further water molecules", "context": "The cluster is a free molecule that stands for one site of silicon nitride, with no lattice to hold it. The etchant is met in hot phosphoric acid. Clusters and etchants are crossed systematically, so this needn't be a workable etch, and one step's rate isn't a film's etch rate.", "cluster_smiles": "N[Si:1](N)(N)[NH2:2]", "etchant_smiles": "[OH:3]P(O)(O)=O", "numbered_atoms": "1 is the centre, 2 leaves it, and 3 or an atom like it attacks. Protons on N, O, S and halogens are free to move, so the names are of the starting forms.", "total_charge": 0, "method": {"search": "A learned potential (OrbMol-v2), with a correction for the solvent that we fitted to DFT, searched at random for the complexes, intermediates and saddles, with protons passing directly or by way of the other molecules. It kept only paths on which the named etchant breaks the named bond, though a water may bind the centre too, and which leave the cluster's other bonds whole. So an attack by another of the molecules, on another bond or on a capping group may be faster. Most of that search ran on a quicker network that we taught to copy the potential, which then refined the lowest. All structures are closed shells, so no path by way of radicals, or of the solid's own electrons and holes, was searched.", "structures_and_vibrations": "B3LYP-D4 in PySCF, in a C-PCM continuum of water with SMD's radii (but at least 2 Å for metals), then converged the lowest candidates, followed each saddle downhill to both its ends by relaxations in short steps, and gave the vibrations, by differences of its forces. Its basis is def2-SVP on H to F, and def2-TZVP on heavier atoms without the main groups' f functions, with diffuse functions on N, chalcogens and halogens. Every structure, vibration and energy here is from DFT or beyond. ", "energies": "Final energies are single points by PySCF, in the def2-TZVPD basis with density fitting, in SMD's continuum of water at 25 °C, with SMD18's radii for Br and I and at least 2 Å for each metal. Elements past Kr have def2's scalar-relativistic core potentials, and there is no other relativity, no spin–orbit coupling and no counterpoise correction. The second continuum is C-PCM, with 1.2 times the van der Waals radii (1.32 Å for H, and at least 2.4 Å for metals) and no surface tensions. The values in a vacuum are on the same structures. There most ions with two or more negative charges don't bind their last electrons, which only the basis holds in. CCSD(T) is a composite estimate of its basis limit in a vacuum, with ωB97M-V's solvation energy added: Hartree–Fock in quadruple zeta, MP2's correlation extrapolated from triple and quadruple zeta (both by PySCF), and Psi4's DLPNO-CCSD(T) less its local MP2 in triple zeta, with its normal cut-offs, but for a tight one on pairs and looser ones on triples. The bases are jun-cc-pV(n+d)Z for H, B to F and Al to Cl, cc-pwCVnZ for the d block, and aug-cc-pwCVnZ less its highest diffuse shell for the heavier p block, with core potentials from Cu on. The d block's outer cores and the heavier p block's d shells are correlated, and other cores are frozen. On 14 small reactions of ours, the local approximation was 0.014 eV (0.6% of their mean size) from canonical CCSD(T) on average, and at most 0.04 eV (3%), and bound every complex a little too weakly.", "charges_and_bond_orders": "Charges, Wiberg's bond orders (both in intrinsic atomic orbitals) and frontier levels are ωB97M-V's in SMD. Atoms are numbered by their lines in that point's own structure, and angles are in degrees.", "free_energies": "A free energy adds to each method's energy the zero-point and thermal terms of a rigid rotor and harmonic oscillator, with Grimme's free-rotor entropy for soft modes, at 1 mol/L. Each state is the lowest arrangement that was found for it, with no symmetry number or entropy of conformers, so values are for one bond. Changes of conformer and of hydrogen bonds, the moves of protons away from an intermediate's centre or within the reactants' and products' complexes, and a metal's uptake of water are all taken to be fast.", "barriers_and_rates": "The barrier is the largest rise in free energy along the path, from the separate reactants, their complex, or any intermediate that is reached before that rise's top. B3LYP-D4, with estimated thermal terms, judges which minima off the path are so reached. But where such a minimum seemed deep enough to raise the barrier, and its way in lay within about 30 kJ/mol of that top, ωB97M-V at 25 °C settles it for all methods. Every method's barrier is along the path that is lowest by ωB97M-V, which needn't be its own lowest. Rates are Eyring's, with no tunnelling or recrossing. The continuum is that of pure water at 25 °C at every temperature, which is a rough stand-in for a hot or concentrated bath, and its own entropy is counted in the energy. Bringing molecules together costs a gas's entropy here, so a barrier from the separate reactants probably grows too fast with temperature, by roughly 15 kJ/mol in 100 K, and these rates give no reliable activation energy."}, "known_errors": "These calculations missed their check against measurements, in every method. On 31 measured rates of molecules in water, ωB97M-V's barriers are 13 kJ/mol (17%) off on average, which is over a hundredfold in rate. It orders 49 of 53 clearly different pairs of molecules' rates rightly, but its differences are about as far off as the measured ones are large. Against 19 etch rates of Si, Ge and their compounds, each taken as one site's barrier, it's 27 kJ/mol (30%) off, and orders only 16 of 21 clear pairs rightly, so it doesn't predict selectivities. Its 22 activation energies are 30 kJ/mol (51%) too low on average. No molecule tested an oxidation, fluoride's attack on Si, or any bond of Si or Ge but Si–O, and nothing tested HfO₂, ZrO₂, a low-k film or any III–V compound but AlN. For Si–N bonds, ωB97M-V's barriers are 38 kJ/mol (40%) too low on average against six etch rates of silicon nitride, and they wrongly make it faster than silica in dilute HF. In our own tests, three new searches in place of the one, with an earlier and less thorough way of following them up, moved 102 barriers by 4 kJ/mol (6%) on average, 13 of them by over 10, and by at most 26. Converging and vibrating the structures again in a triple-zeta basis on every atom moved 21 smaller cases' barriers by 1.2 kJ/mol (1.4%) on average, and by at most 4. The forces leave out the grid's response. Adding it, on a finer grid, moved 34 structures' free energies by 0.3 kJ/mol on average (0.4% of a typical barrier), and by at most 3.", "separate_reactants": {"about": "The zero of every level is the cluster alone at 1 mol/L, and the etchant together with its waters at 1 mol/L, each in the continuum.", "cluster": {"centre": "Si2", "centre's_charge": 1.73, "centre's_neighbours": [{"atoms": "Si2–N5", "group": "NH₂, which leaves", "length_ang": 1.724, "bond_order": 0.8, "charge": -1.06, "hydrogen_bonds_accepted": 0}, {"atoms": "Si2–N1", "group": "NH₂", "length_ang": 1.724, "bond_order": 0.8, "charge": -1.06, "hydrogen_bonds_accepted": 0, "angle_from_the_leaving_atom": 103}, {"atoms": "Si2–N3", "group": "NH₂", "length_ang": 1.724, "bond_order": 0.8, "charge": -1.06, "hydrogen_bonds_accepted": 0, "angle_from_the_leaving_atom": 103}, {"atoms": "Si2–N4", "group": "NH₂", "length_ang": 1.724, "bond_order": 0.8, "charge": -1.06, "hydrogen_bonds_accepted": 0, "angle_from_the_leaving_atom": 123}], "highest_filled_eV": -9.204, "lowest_empty_eV": 0.841}, "etchant_with_its_waters": {"molecules": "H₃PO₄", "highest_filled_eV": -11.412}}, "mechanism": "associative: the centre takes a new group, and the bond breaks afterwards", "lowest_path_found": [{"point": "the reactants' complex", "molecules": "SiH₉N₄⁺ + H₂PO₄⁻", "free_energy_at_25_C_kJ_per_mol": {"ωB97M-V": -30.8, "PBE0-D3(BJ)": -47.4, "r²SCAN-D4": -43.9, "LC-ωPBE-D3(BJ)": -41.4, "CCSD(T)": -28.4, "ωB97M-V in C-PCM": -15.3}, "energy_without_thermal_terms_by_ωB97M-V_kJ_per_mol": -93.5, "centre": "Si2", "centre's_charge": 1.8, "centre's_neighbours": [{"atoms": "Si2–N5", "group": "NH₃, which leaves", "length_ang": 1.833, "bond_order": 0.56, "charge": -0.81, "hydrogen_bonds_accepted": 0}, {"atoms": "Si2–N1", "group": "NH₂", "length_ang": 1.685, "bond_order": 0.9, "charge": -1.04, "hydrogen_bonds_accepted": 0, "angle_from_the_leaving_atom": 112}, {"atoms": "Si2–N3", "group": "NH₂", "length_ang": 1.72, "bond_order": 0.81, "charge": -1.01, "hydrogen_bonds_accepted": 1, "angle_from_the_leaving_atom": 101}, {"atoms": "Si2–N4", "group": "NH₂", "length_ang": 1.72, "bond_order": 0.81, "charge": -1.01, "hydrogen_bonds_accepted": 1, "angle_from_the_leaving_atom": 102}]}, {"point": "saddle 1", "what": "Between the two ends of its descents, Si2–O10 forms and H19 moves from O6 to N3.", "unstable_mode_per_cm": "72i", "that_mode_mostly_changes": ["Si2–O10"], "free_energy_at_25_C_kJ_per_mol": {"ωB97M-V": -13.8, "PBE0-D3(BJ)": -19.2, "r²SCAN-D4": -20.5, "LC-ωPBE-D3(BJ)": -19.0, "CCSD(T)": -8.9, "ωB97M-V in C-PCM": 1.7}, "energy_without_thermal_terms_by_ωB97M-V_kJ_per_mol": -74.8, "centre": "Si2", "centre's_charge": 1.76, "centre's_neighbours": [{"atoms": "Si2–N5", "group": "NH₃, which leaves", "length_ang": 1.89, "bond_order": 0.52, "charge": -0.77, "hydrogen_bonds_accepted": 0}, {"atoms": "Si2–N1", "group": "NH₂", "length_ang": 1.697, "bond_order": 0.86, "charge": -1.04, "hydrogen_bonds_accepted": 0, "angle_from_the_leaving_atom": 97}, {"atoms": "Si2–N3", "group": "NH₂", "length_ang": 1.73, "bond_order": 0.76, "charge": -1.0, "hydrogen_bonds_accepted": 1, "angle_from_the_leaving_atom": 104}, {"atoms": "Si2–N4", "group": "NH₂", "length_ang": 1.696, "bond_order": 0.86, "charge": -1.04, "hydrogen_bonds_accepted": 0, "angle_from_the_leaving_atom": 97}, {"atoms": "Si2–O10", "group": "O(P)", "length_ang": 2.622, "bond_order": 0.12, "charge": -1.09, "hydrogen_bonds_accepted": 0, "angle_from_the_leaving_atom": 169}]}, {"point": "intermediate 1", "what": "an adduct", "molecules": "SiH₁₁PN₄O₄", "free_energy_at_25_C_kJ_per_mol": {"ωB97M-V": -95.4, "PBE0-D3(BJ)": -102.2, "r²SCAN-D4": -104.4, "LC-ωPBE-D3(BJ)": -106.2, "CCSD(T)": -95.4, "ωB97M-V in C-PCM": -77.4}, "energy_without_thermal_terms_by_ωB97M-V_kJ_per_mol": -174.1, "note": "It's the same molecule as intermediate 2, but for its conformer and any protons away from the centre, with a like group named as the one that leaves. So no saddle need be crossed between them.", "centre": "Si2", "centre's_charge": 1.73, "centre's_neighbours": [{"atoms": "Si2–N5", "group": "NH₃, which leaves", "length_ang": 1.957, "bond_order": 0.46, "charge": -0.77, "hydrogen_bonds_accepted": 0}, {"atoms": "Si2–N1", "group": "NH₂", "length_ang": 1.703, "bond_order": 0.87, "charge": -1.03, "hydrogen_bonds_accepted": 0, "angle_from_the_leaving_atom": 91}, {"atoms": "Si2–N3", "group": "NH₃", "length_ang": 1.972, "bond_order": 0.44, "charge": -0.76, "hydrogen_bonds_accepted": 0, "angle_from_the_leaving_atom": 178}, {"atoms": "Si2–N4", "group": "NH₂", "length_ang": 1.737, "bond_order": 0.78, "charge": -1.03, "hydrogen_bonds_accepted": 1, "angle_from_the_leaving_atom": 91}, {"atoms": "Si2–O10", "group": "O(P)", "length_ang": 1.695, "bond_order": 0.61, "charge": -1.01, "hydrogen_bonds_accepted": 0, "angle_from_the_leaving_atom": 90}]}, {"point": "saddle 2", "what": "Between the two ends of its descents, Si2–N5 breaks.", "unstable_mode_per_cm": "105i", "that_mode_mostly_changes": ["Si2–N5"], "free_energy_at_25_C_kJ_per_mol": {"ωB97M-V": -62.2, "PBE0-D3(BJ)": -64.2, "r²SCAN-D4": -67.0, "LC-ωPBE-D3(BJ)": -65.9, "CCSD(T)": -59.3, "ωB97M-V in C-PCM": -51.2}, "energy_without_thermal_terms_by_ωB97M-V_kJ_per_mol": -115.3, "centre": "Si2", "centre's_charge": 1.83, "centre's_neighbours": [{"atoms": "Si2–N5", "group": "NH₃, which leaves", "length_ang": 3.112, "bond_order": 0.05, "charge": -0.88, "hydrogen_bonds_accepted": 0}, {"atoms": "Si2–N1", "group": "NH₂", "length_ang": 1.683, "bond_order": 0.88, "charge": -1.05, "hydrogen_bonds_accepted": 0, "angle_from_the_leaving_atom": 78}, {"atoms": "Si2–N3", "group": "NH₃", "length_ang": 1.842, "bond_order": 0.52, "charge": -0.79, "hydrogen_bonds_accepted": 0, "angle_from_the_leaving_atom": 70}, {"atoms": "Si2–N4", "group": "NH₂", "length_ang": 1.684, "bond_order": 0.87, "charge": -1.05, "hydrogen_bonds_accepted": 0, "angle_from_the_leaving_atom": 75}, {"atoms": "Si2–O8", "group": "O(P)", "length_ang": 1.648, "bond_order": 0.71, "charge": -0.98, "hydrogen_bonds_accepted": 0, "angle_from_the_leaving_atom": 171}]}, {"point": "the products' complex", "molecules": "SiH₇PN₃O₄⁻ + NH₄⁺", "free_energy_at_25_C_kJ_per_mol": {"ωB97M-V": -107.9, "PBE0-D3(BJ)": -118.2, "r²SCAN-D4": -120.7, "LC-ωPBE-D3(BJ)": -119.4, "CCSD(T)": -106.4, "ωB97M-V in C-PCM": -91.1}, "energy_without_thermal_terms_by_ωB97M-V_kJ_per_mol": -183.9, "centre": "Si2", "centre's_charge": 1.76, "centre's_neighbours": [{"atoms": "Si2–N5", "group": "NH₄, which leaves", "length_ang": 3.667, "bond_order": 0, "charge": -0.62, "hydrogen_bonds_accepted": 0}, {"atoms": "Si2–N1", "group": "NH₂", "length_ang": 1.707, "bond_order": 0.84, "charge": -1.04, "hydrogen_bonds_accepted": 0}, {"atoms": "Si2–N3", "group": "NH₂", "length_ang": 1.743, "bond_order": 0.75, "charge": -1.02, "hydrogen_bonds_accepted": 1}, {"atoms": "Si2–N4", "group": "NH₃", "length_ang": 1.956, "bond_order": 0.44, "charge": -0.77, "hydrogen_bonds_accepted": 0}, {"atoms": "Si2–O8", "group": "O(P)", "length_ang": 1.825, "bond_order": 0.49, "charge": -1.04, "hydrogen_bonds_accepted": 0}, {"atoms": "Si2–O9", "group": "O(P)", "length_ang": 1.734, "bond_order": 0.59, "charge": -1.03, "hydrogen_bonds_accepted": 0}]}], "barrier": {"at_25_C_kJ_per_mol": {"ωB97M-V": 33.2, "PBE0-D3(BJ)": 38.1, "r²SCAN-D4": 37.4, "LC-ωPBE-D3(BJ)": 40.2, "CCSD(T)": 36.1, "ωB97M-V in C-PCM": 26.2}, "range_over_the_methods_kJ_per_mol": 14.0, "that_range_as_percent_of_ωB97M-V's_barrier": 42, "by_ωB97M-V_it_runs": "from intermediate 1 to saddle 2", "its_parts_by_ωB97M-V_kJ_per_mol": {"energy_in_a_vacuum": -5.0, "the_continuum": 63.8, "zero_point_energy": -17.8, "thermal_enthalpy": 6.0, "minus_T_times_entropy": -13.8}, "the_same_rise_by_the_structures'_B3LYP-D4_kJ_per_mol": 28.2}, "rates": [{"celsius": 25, "barrier_by_ωB97M-V_kJ_per_mol": 33.2, "log10_of_the_rate_per_second_with_1_mol_per_L_of_etchant": {"ωB97M-V": 7.0, "PBE0-D3(BJ)": 6.1, "r²SCAN-D4": 6.2, "LC-ωPBE-D3(BJ)": 5.7, "CCSD(T)": 6.5, "ωB97M-V in C-PCM": 8.2}}, {"celsius": 80, "barrier_by_ωB97M-V_kJ_per_mol": 31.1, "log10_of_the_rate_per_second_with_1_mol_per_L_of_etchant": {"ωB97M-V": 8.3, "PBE0-D3(BJ)": 7.5, "r²SCAN-D4": 7.7, "LC-ωPBE-D3(BJ)": 7.2, "CCSD(T)": 7.8, "ωB97M-V in C-PCM": 9.3}}, {"celsius": 160, "barrier_by_ωB97M-V_kJ_per_mol": 28.0, "log10_of_the_rate_per_second_with_1_mol_per_L_of_etchant": {"ωB97M-V": 9.6, "PBE0-D3(BJ)": 9.0, "r²SCAN-D4": 9.1, "LC-ωPBE-D3(BJ)": 8.7, "CCSD(T)": 9.2, "ωB97M-V in C-PCM": 9.9}}], "another_path": {"mechanism": "associative: the centre takes a new group, and the bond breaks afterwards", "points": ["the reactants' complex", {"point": "saddle 3", "what": "Between the two ends of its descents, Si2–O8 forms and H19 moves from O6 to N3.", "unstable_mode_per_cm": "39i", "that_mode_mostly_changes": ["Si2–O8"], "free_energy_at_25_C_kJ_per_mol": {"ωB97M-V": -13.0, "PBE0-D3(BJ)": -19.2, "r²SCAN-D4": -19.8, "LC-ωPBE-D3(BJ)": -19.0, "CCSD(T)": -8.4, "ωB97M-V in C-PCM": 4.2}, "energy_without_thermal_terms_by_ωB97M-V_kJ_per_mol": -70.2, "centre": "Si2", "centre's_charge": 1.78, "centre's_neighbours": [{"atoms": "Si2–N5", "group": "NH₂, which leaves", "length_ang": 1.694, "bond_order": 0.87, "charge": -1.05, "hydrogen_bonds_accepted": 0}, {"atoms": "Si2–N1", "group": "NH₃", "length_ang": 1.87, "bond_order": 0.53, "charge": -0.77, "hydrogen_bonds_accepted": 0, "angle_from_the_leaving_atom": 100}, {"atoms": "Si2–N3", "group": "NH₂", "length_ang": 1.726, "bond_order": 0.76, "charge": -1.02, "hydrogen_bonds_accepted": 1, "angle_from_the_leaving_atom": 114}, {"atoms": "Si2–N4", "group": "NH₂", "length_ang": 1.689, "bond_order": 0.88, "charge": -1.05, "hydrogen_bonds_accepted": 0, "angle_from_the_leaving_atom": 119}, {"atoms": "Si2–O8", "group": "O(P)", "length_ang": 2.922, "bond_order": 0.06, "charge": -1.11, "hydrogen_bonds_accepted": 0, "angle_from_the_leaving_atom": 74}]}, {"point": "intermediate 2", "what": "an adduct", "molecules": "SiH₁₁PN₄O₄", "free_energy_at_25_C_kJ_per_mol": {"ωB97M-V": -95.2, "PBE0-D3(BJ)": -102.1, "r²SCAN-D4": -104.3, "LC-ωPBE-D3(BJ)": -106.0, "CCSD(T)": -95.3, "ωB97M-V in C-PCM": -77.1}, "energy_without_thermal_terms_by_ωB97M-V_kJ_per_mol": -174.2, "note": "It's the same molecule as intermediate 1, but for its conformer and any protons away from the centre, with a like group named as the one that leaves. So no saddle need be crossed between them.", "centre": "Si2", "centre's_charge": 1.73, "centre's_neighbours": [{"atoms": "Si2–N5", "group": "NH₂, which leaves", "length_ang": 1.738, "bond_order": 0.78, "charge": -1.03, "hydrogen_bonds_accepted": 1}, {"atoms": "Si2–N1", "group": "NH₃", "length_ang": 1.972, "bond_order": 0.44, "charge": -0.76, "hydrogen_bonds_accepted": 0, "angle_from_the_leaving_atom": 90}, {"atoms": "Si2–N3", "group": "NH₃", "length_ang": 1.956, "bond_order": 0.46, "charge": -0.77, "hydrogen_bonds_accepted": 0, "angle_from_the_leaving_atom": 91}, {"atoms": "Si2–N4", "group": "NH₂", "length_ang": 1.703, "bond_order": 0.87, "charge": -1.03, "hydrogen_bonds_accepted": 0, "angle_from_the_leaving_atom": 130}, {"atoms": "Si2–O8", "group": "O(P)", "length_ang": 1.695, "bond_order": 0.61, "charge": -1.01, "hydrogen_bonds_accepted": 0, "angle_from_the_leaving_atom": 111}]}, "intermediate 1", "saddle 2", "the products' complex"], "barrier_at_25_C_kJ_per_mol": {"ωB97M-V": 33.2, "PBE0-D3(BJ)": 38.1, "r²SCAN-D4": 37.4, "LC-ωPBE-D3(BJ)": 40.2, "CCSD(T)": 36.1, "ωB97M-V in C-PCM": 26.2}}, "other_minima": [{"point": "intermediate 3", "what": "an adduct", "molecules": "SiH₁₁PN₄O₄", "free_energy_at_25_C_kJ_per_mol": {"ωB97M-V": -64.7, "PBE0-D3(BJ)": -76.2, "r²SCAN-D4": -79.5, "LC-ωPBE-D3(BJ)": -79.5, "CCSD(T)": -63.1, "ωB97M-V in C-PCM": -28.6}, "energy_without_thermal_terms_by_ωB97M-V_kJ_per_mol": -149.9, "centre": "Si2", "centre's_charge": 1.77, "centre's_neighbours": [{"atoms": "Si2–N5", "group": "NH₃, which leaves", "length_ang": 1.961, "bond_order": 0.46, "charge": -0.77, "hydrogen_bonds_accepted": 0}, {"atoms": "Si2–N1", "group": "NH₂", "length_ang": 1.687, "bond_order": 0.93, "charge": -1.01, "hydrogen_bonds_accepted": 0, "angle_from_the_leaving_atom": 90}, {"atoms": "Si2–N3", "group": "NH₃", "length_ang": 1.938, "bond_order": 0.48, "charge": -0.78, "hydrogen_bonds_accepted": 0, "angle_from_the_leaving_atom": 177}, {"atoms": "Si2–N4", "group": "NH₃", "length_ang": 1.86, "bond_order": 0.54, "charge": -0.8, "hydrogen_bonds_accepted": 0, "angle_from_the_leaving_atom": 88}, {"atoms": "Si2–O8", "group": "O(P)", "length_ang": 1.65, "bond_order": 0.71, "charge": -1.02, "hydrogen_bonds_accepted": 0, "angle_from_the_leaving_atom": 89}]}], "ways_into_side_wells": [{"from": "intermediate 1", "to": "intermediate 3", "point": "saddle 4", "what": "Between the two ends of its descents, H20 moves from O8 to N4.", "unstable_mode_per_cm": "1026i", "that_mode_mostly_changes": ["O8–H20", "N4–H20"], "free_energy_at_25_C_kJ_per_mol": {"ωB97M-V": -68.5, "PBE0-D3(BJ)": -84.2, "r²SCAN-D4": -89.1, "LC-ωPBE-D3(BJ)": -85.2, "CCSD(T)": -66.7, "ωB97M-V in C-PCM": -40.5}, "energy_without_thermal_terms_by_ωB97M-V_kJ_per_mol": -142.1, "note": "By ωB97M-V, with the thermal terms, it lies under a neighbouring minimum, and so is no barrier from that side.", "centre": "Si2", "centre's_charge": 1.76, "centre's_neighbours": [{"atoms": "Si2–N5", "group": "NH₃, which leaves", "length_ang": 1.954, "bond_order": 0.47, "charge": -0.77, "hydrogen_bonds_accepted": 0}, {"atoms": "Si2–N1", "group": "NH₂", "length_ang": 1.692, "bond_order": 0.92, "charge": -1.01, "hydrogen_bonds_accepted": 0, "angle_from_the_leaving_atom": 91}, {"atoms": "Si2–N3", "group": "NH₃", "length_ang": 1.964, "bond_order": 0.45, "charge": -0.76, "hydrogen_bonds_accepted": 0, "angle_from_the_leaving_atom": 179}, {"atoms": "Si2–N4", "group": "NH₃", "length_ang": 1.809, "bond_order": 0.62, "charge": -0.89, "hydrogen_bonds_accepted": 0, "angle_from_the_leaving_atom": 90}, {"atoms": "Si2–O10", "group": "O(P)", "length_ang": 1.668, "bond_order": 0.67, "charge": -1.02, "hydrogen_bonds_accepted": 0, "angle_from_the_leaving_atom": 90}], "other_changing_bonds": [{"atoms": "N4–H20", "length_ang": 1.253, "bond_order": 0.47}, {"atoms": "O8–H20", "length_ang": 1.274, "bond_order": 0.37}]}, {"from": "intermediate 3", "to": "an adduct", "point": "saddle 5", "what": "Between the two ends of its descents, Si2–O8 forms.", "unstable_mode_per_cm": "170i", "that_mode_mostly_changes": ["Si2–O8"], "free_energy_at_25_C_kJ_per_mol": {"ωB97M-V": -46.4, "PBE0-D3(BJ)": -50.7, "r²SCAN-D4": -54.4, "LC-ωPBE-D3(BJ)": -59.2, "CCSD(T)": -42.0, "ωB97M-V in C-PCM": -3.5}, "energy_without_thermal_terms_by_ωB97M-V_kJ_per_mol": -128.7, "centre": "Si2", "centre's_charge": 1.76, "centre's_neighbours": [{"atoms": "Si2–N5", "group": "NH₃, which leaves", "length_ang": 1.938, "bond_order": 0.48, "charge": -0.76, "hydrogen_bonds_accepted": 0}, {"atoms": "Si2–N1", "group": "NH₂", "length_ang": 1.705, "bond_order": 0.84, "charge": -1.05, "hydrogen_bonds_accepted": 0, "angle_from_the_leaving_atom": 94}, {"atoms": "Si2–N3", "group": "NH₃", "length_ang": 1.934, "bond_order": 0.48, "charge": -0.76, "hydrogen_bonds_accepted": 0, "angle_from_the_leaving_atom": 170}, {"atoms": "Si2–N4", "group": "NH₃", "length_ang": 1.909, "bond_order": 0.5, "charge": -0.77, "hydrogen_bonds_accepted": 0, "angle_from_the_leaving_atom": 86}, {"atoms": "Si2–O8", "group": "O(P)", "length_ang": 2.496, "bond_order": 0.14, "charge": -1.15, "hydrogen_bonds_accepted": 0, "angle_from_the_leaving_atom": 86}, {"atoms": "Si2–O9", "group": "O(P)", "length_ang": 1.679, "bond_order": 0.67, "charge": -1.02, "hydrogen_bonds_accepted": 0, "angle_from_the_leaving_atom": 90}]}, {"from": "the reactants' complex", "to": "an adduct", "point": "saddle 6", "what": "Between the two ends of its descents, Si2–O10 forms.", "unstable_mode_per_cm": "104i", "that_mode_mostly_changes": ["Si2–O10"], "free_energy_at_25_C_kJ_per_mol": {"ωB97M-V": -7.1, "PBE0-D3(BJ)": -6.4, "r²SCAN-D4": -8.5, "LC-ωPBE-D3(BJ)": -9.7, "CCSD(T)": -0.7, "ωB97M-V in C-PCM": 6.7}, "energy_without_thermal_terms_by_ωB97M-V_kJ_per_mol": -64.3, "centre": "Si2", "centre's_charge": 1.74, "centre's_neighbours": [{"atoms": "Si2–N5", "group": "NH₂, which leaves", "length_ang": 1.709, "bond_order": 0.81, "charge": -1.05, "hydrogen_bonds_accepted": 0}, {"atoms": "Si2–N1", "group": "NH₂", "length_ang": 1.706, "bond_order": 0.85, "charge": -1.04, "hydrogen_bonds_accepted": 0, "angle_from_the_leaving_atom": 114}, {"atoms": "Si2–N3", "group": "NH₃", "length_ang": 1.911, "bond_order": 0.48, "charge": -0.77, "hydrogen_bonds_accepted": 0, "angle_from_the_leaving_atom": 100}, {"atoms": "Si2–N4", "group": "NH₂", "length_ang": 1.706, "bond_order": 0.85, "charge": -1.04, "hydrogen_bonds_accepted": 0, "angle_from_the_leaving_atom": 114}, {"atoms": "Si2–O10", "group": "O(P)", "length_ang": 2.439, "bond_order": 0.17, "charge": -1.06, "hydrogen_bonds_accepted": 0, "angle_from_the_leaving_atom": 90}]}, {"from": "the reactants' complex", "to": "an adduct", "point": "saddle 7", "what": "Between the two ends of its descents, Si2–O9 forms.", "unstable_mode_per_cm": "63i", "that_mode_mostly_changes": ["Si2–O9"], "free_energy_at_25_C_kJ_per_mol": {"ωB97M-V": -3.9, "PBE0-D3(BJ)": -8.9, "r²SCAN-D4": -10.5, "LC-ωPBE-D3(BJ)": -9.4, "CCSD(T)": -1.8, "ωB97M-V in C-PCM": 3.9}, "energy_without_thermal_terms_by_ωB97M-V_kJ_per_mol": -68.1, "centre": "Si2", "centre's_charge": 1.73, "centre's_neighbours": [{"atoms": "Si2–N5", "group": "NH₃, which leaves", "length_ang": 1.889, "bond_order": 0.49, "charge": -0.78, "hydrogen_bonds_accepted": 0}, {"atoms": "Si2–N1", "group": "NH₂", "length_ang": 1.753, "bond_order": 0.75, "charge": -1.06, "hydrogen_bonds_accepted": 0, "angle_from_the_leaving_atom": 98}, {"atoms": "Si2–N3", "group": "NH₂", "length_ang": 1.753, "bond_order": 0.74, "charge": -0.99, "hydrogen_bonds_accepted": 1, "angle_from_the_leaving_atom": 111}, {"atoms": "Si2–N4", "group": "NH₂", "length_ang": 1.701, "bond_order": 0.88, "charge": -1.02, "hydrogen_bonds_accepted": 0, "angle_from_the_leaving_atom": 114}, {"atoms": "Si2–O9", "group": "O(P)", "length_ang": 2.088, "bond_order": 0.3, "charge": -1.03, "hydrogen_bonds_accepted": 0, "angle_from_the_leaving_atom": 79}], "other_imaginary_modes_counted_as_real_per_cm": ["28i"]}], "net_reaction": {"about": "That bond's reaction with the neutral reagent, between separate molecules in the continuum with no explicit water, each at 1 mol/L but for water, which is pure. The form of N[Si](N)(N)OP(=O)(O)O that is used has NH₃(Si) and O(P) in place of the named form's NH₂(Si) and OH(P), since none was found that is clearly lower by ωB97M-V. Against eight measured equilibria, ωB97M-V's net reactions are 28 kJ/mol (109%) too favourable for the four in which HF replaces a borate's OH, and 6 (47%) off on average for the rest.", "smiles": "N[Si](N)(N)N + O=P(O)(O)O >> N + N[Si](N)(N)OP(=O)(O)O", "free_energy_at_25_C_kJ_per_mol": {"ωB97M-V": -85.9, "PBE0-D3(BJ)": -88.6, "r²SCAN-D4": -91.3, "LC-ωPBE-D3(BJ)": -91.4, "CCSD(T)": -85.3, "ωB97M-V in C-PCM": -76.3}, "energy_without_thermal_terms_by_ωB97M-V_kJ_per_mol": -102.6}, "other_saddles_or_held_points": {"about": "These are the structures' own B3LYP-D4 energies, with no thermal terms, above the reactants' complex. None is on the paths above.", "list": [{"between": ["the products' complex", "an adduct"], "is_a_saddle": true, "energy_kJ_per_mol": -5.5, "changing_bonds_ang": ["Si–N 2.69"]}, {"between": ["intermediate 1", "an adduct"], "is_a_saddle": true, "energy_kJ_per_mol": 36.9, "changing_bonds_ang": ["N–H 1.45", "O–H 1.11"]}]}, "starts_in_the_search": 11141, "series": ["Si–NH₂, with NH₂ or OH on the centre, in which what changes is the number of OH groups on the centre", "Si–NH₂, with NH₂ or F on the centre, in which what changes is the number of F groups on the centre", "Si–NH₂, with NH₂ or NHSiH₃ on the centre, in which what changes is the number of NHSiH₃ groups on the centre", "Si(NH₂)₃ bound to N, in which what changes is the group that leaves", "Si(NH₂)₃–NH₂ with each etchant"], "structures_ang": {"the separate cluster": ["N -1.198 -1.166 0.421", "Si 0.000 -0.001 -0.001", "N 0.064 1.573 0.702", "N -0.334 0.322 -1.661", "N 1.466 -0.730 0.536", "H -1.166 -1.616 1.333", "H -2.162 -1.032 0.125", "H -0.646 2.262 0.464", "H 0.356 1.682 1.670", "H -0.529 -0.448 -2.296", "H 0.169 1.063 -2.143", "H 2.333 -0.197 0.517", "H 1.647 -1.711 0.332"], "the reactants' complex": ["N 1.700 -0.013 2.355", "Si 0.695 -0.052 1.003", "N 1.044 -1.315 -0.111", "N -0.985 0.005 1.364", "N 0.901 1.431 -0.054", "O -0.799 -1.414 -2.215", "P -1.685 -0.072 -2.259", "O -0.759 1.121 -2.159", "O -2.584 -0.140 -0.926", "O -2.602 -0.166 -3.432", "H 2.693 -0.236 2.302", "H 1.474 0.529 3.186", "H 0.990 -2.264 0.268", "H 1.932 -1.234 -0.614", "H -1.344 -0.789 1.900", "H -1.312 0.859 1.825", "H 0.264 1.368 -0.911", "H 0.670 2.304 0.438", "H -0.118 -1.404 -1.479", "H 1.865 1.545 -0.394", "H -2.040 -0.065 -0.088"], "saddle 1": ["N 1.796 -0.818 0.756", "Si 0.748 0.443 0.317", "N -0.715 0.397 1.237", "N 0.513 1.157 -1.204", "N 1.725 1.858 1.102", "O -2.344 -1.546 0.284", "P -1.667 -1.924 -1.118", "O -2.291 -0.852 -2.172", "O -2.097 -3.305 -1.491", "O -0.206 -1.578 -1.054", "H 1.657 -1.735 0.340", "H 2.778 -0.636 0.952", "H -0.603 0.148 2.222", "H -1.300 1.232 1.173", "H 1.111 1.915 -1.526", "H 0.163 0.593 -1.972", "H 1.220 2.752 1.046", "H 2.640 2.014 0.660", "H -1.804 -0.802 0.713", "H -3.231 -1.005 -2.363", "H 1.908 1.692 2.099"], "intermediate 1": ["N -1.114 -1.238 1.548", "Si -0.336 -0.200 0.444", "N -2.029 0.020 -0.541", "N -0.132 1.524 0.470", "N 1.376 -0.452 1.360", "O 1.458 -0.991 -3.222", "P 1.435 -0.227 -1.940", "O 0.813 1.236 -2.255", "O 2.716 -0.062 -1.165", "O 0.335 -0.869 -0.962", "H -2.107 -1.453 1.527", "H -0.650 -1.669 2.342", "H -2.383 -0.881 -0.880", "H -2.784 0.443 0.011", "H -0.947 2.132 0.405", "H 0.547 1.947 1.102", "H 1.473 0.059 2.243", "H 1.554 -1.439 1.569", "H -1.908 0.606 -1.373", "H 0.550 1.670 -1.405", "H 2.134 -0.157 0.722"], "saddle 2": ["N 0.868 0.512 1.832", "Si 0.020 -0.035 0.486", "N 0.119 1.139 -0.931", "N 0.303 -1.559 -0.173", "N 2.940 0.063 -0.587", "O -3.263 -1.504 -0.103", "P -2.937 0.074 0.008", "O -1.574 0.100 0.882", "O -2.609 0.522 -1.384", "O -3.989 0.771 0.801", "H 1.879 0.433 1.897", "H 0.505 1.272 2.406", "H 0.923 0.919 -1.531", "H 0.216 2.120 -0.641", "H 1.225 -1.835 -0.498", "H -0.251 -2.353 0.142", "H 3.348 0.988 -0.430", "H 3.264 -0.236 -1.510", "H -3.611 -1.887 0.720", "H -0.767 1.058 -1.471", "H 3.394 -0.562 0.085"], "the products' complex": ["N 2.235 0.696 -1.228", "Si 0.776 0.295 -0.437", "N 0.058 1.196 0.871", "N -0.279 1.284 -1.753", "N -2.058 -0.593 1.714", "O -0.350 -2.655 1.142", "P 0.634 -2.151 0.111", "O 1.533 -0.949 0.663", "O -0.113 -1.116 -0.908", "O 1.417 -3.198 -0.619", "H 2.333 1.451 -1.900", "H 3.129 0.381 -0.865", "H -0.248 2.153 0.694", "H 0.574 1.173 1.750", "H -0.047 2.282 -1.808", "H -1.283 1.226 -1.553", "H -2.895 -0.595 1.122", "H -2.339 -0.496 2.695", "H -1.506 -1.483 1.569", "H -1.419 0.198 1.435", "H -0.150 0.900 -2.694"], "saddle 3": ["N -1.188 -1.283 2.252", "Si -0.573 -0.267 0.808", "N 1.135 -0.511 0.766", "N -1.039 1.279 1.304", "N -1.408 -1.010 -0.465", "O 2.188 1.046 -1.244", "P 0.991 1.408 -2.252", "O -0.291 1.523 -1.484", "O 0.809 0.063 -3.152", "O 1.460 2.534 -3.118", "H -2.207 -1.214 2.372", "H -0.973 -2.284 2.147", "H 1.461 -1.445 0.508", "H 1.668 -0.184 1.574", "H -1.083 1.531 2.289", "H -0.814 2.071 0.706", "H -1.310 -0.601 -1.392", "H -1.465 -2.026 -0.510", "H 1.857 0.462 -0.493", "H -0.766 -0.995 3.145", "H 1.549 -0.095 -3.761"], "intermediate 2": ["N 1.320 -1.579 -0.408", "Si 0.561 0.180 0.059", "N -0.245 1.888 0.568", "N 2.053 0.646 0.734", "N -0.041 0.345 -1.562", "O -2.645 -1.888 1.709", "P -2.135 -0.819 0.802", "O -0.558 -0.627 1.044", "O -2.189 -1.397 -0.711", "O -2.785 0.539 0.836", "H 2.107 -1.538 -1.065", "H 0.615 -2.192 -0.831", "H -0.013 2.146 1.532", "H 0.018 2.683 -0.023", "H 2.891 0.071 0.722", "H 2.225 1.556 1.150", "H -0.347 1.257 -1.899", "H 0.414 -0.155 -2.324", "H -1.274 1.784 0.543", "H 1.659 -2.072 0.424", "H -1.633 -0.827 -1.300"], "intermediate 3": ["N 1.929 0.014 1.164", "Si 0.498 0.059 0.271", "N 0.448 -1.874 0.132", "N -1.193 0.036 1.045", "N 0.452 2.013 0.419", "O -1.132 -1.714 -2.190", "P -1.075 -0.190 -2.238", "O 0.290 0.201 -1.360", "O -2.214 0.457 -1.439", "O -0.840 0.406 -3.605", "H 2.421 -0.844 1.396", "H 2.412 0.836 1.515", "H 0.217 -2.391 0.987", "H 1.351 -2.237 -0.191", "H -1.479 -0.853 1.471", "H -1.361 0.762 1.750", "H -0.381 2.412 -0.029", "H 0.484 2.385 1.376", "H -0.237 -2.119 -0.616", "H 1.253 2.422 -0.077", "H -1.843 0.219 0.219"], "saddle 4": ["N -1.145 -1.168 1.560", "Si -0.343 -0.270 0.373", "N -2.026 -0.075 -0.621", "N -0.127 1.524 0.298", "N 1.351 -0.446 1.332", "O 1.458 -0.744 -3.292", "P 1.509 -0.115 -1.929", "O 1.007 1.368 -1.930", "O 2.811 -0.246 -1.163", "O 0.370 -0.872 -1.010", "H -2.138 -1.382 1.542", "H -0.690 -1.555 2.383", "H -2.375 -0.991 -0.924", "H -2.788 0.367 -0.093", "H -0.983 2.085 0.275", "H 0.482 1.942 1.008", "H 1.509 -1.416 1.624", "H 1.445 0.130 2.175", "H -1.903 0.473 -1.479", "H 0.446 1.609 -0.813", "H 2.130 -0.220 0.686"], "saddle 5": ["N 1.807 -0.583 0.935", "Si 0.353 -0.066 0.210", "N 1.235 0.826 -1.262", "N -0.105 -1.456 -1.016", "N -0.783 -1.001 1.471", "O -2.676 1.990 1.117", "P -1.617 1.880 0.040", "O -1.772 0.653 -0.884", "O -0.209 1.408 0.783", "O -1.321 3.172 -0.694", "H 2.712 -0.202 0.672", "H 1.838 -1.000 1.861", "H 1.729 1.656 -0.919", "H 1.926 0.259 -1.768", "H -0.014 -2.390 -0.600", "H -1.078 -1.334 -1.322", "H -1.772 -0.945 1.201", "H -0.567 -1.996 1.607", "H 0.560 1.165 -1.957", "H -0.716 -0.557 2.393", "H 0.468 -1.479 -1.868"], "saddle 6": ["N 2.023 0.114 0.529", "Si 0.790 -0.024 -0.642", "N 1.968 0.093 -2.143", "N -0.013 -1.425 -1.192", "N -0.108 1.413 -0.863", "O -2.825 0.128 0.782", "P -1.668 0.242 1.908", "O -1.494 1.655 2.350", "O -2.281 -0.544 3.184", "O -0.510 -0.535 1.357", "H 2.991 -0.102 0.304", "H 1.807 -0.086 1.501", "H 1.443 0.130 -3.024", "H 2.628 -0.691 -2.226", "H -0.625 -1.928 -0.557", "H 0.417 -2.045 -1.874", "H -1.090 1.333 -1.118", "H 0.019 2.168 -0.193", "H -3.617 0.652 0.987", "H 2.531 0.950 -2.109", "H -2.389 -1.499 3.037"], "saddle 7": ["N 0.190 -1.301 2.196", "Si 0.075 -0.523 0.629", "N 1.366 0.643 0.848", "N -1.609 -0.286 0.625", "N 0.654 -1.981 -0.424", "O 0.246 2.670 -0.479", "P -0.264 1.762 -1.679", "O -1.851 2.049 -1.601", "O 0.000 0.312 -1.283", "O 0.267 2.181 -3.005", "H 1.106 -1.560 2.557", "H -0.488 -2.017 2.452", "H 1.802 0.639 1.770", "H 2.098 0.654 0.137", "H -2.134 0.148 -0.124", "H -2.159 -0.459 1.461", "H 1.616 -2.252 -0.188", "H 0.626 -1.789 -1.431", "H 0.700 2.074 0.214", "H -2.318 1.846 -2.429", "H 0.075 -2.810 -0.245"]}, "run_times": ["search by a learned potential (OrbMol-v2) plus a model of solvation, 5 runs (13 to 21 atoms): 94 to 1,743 s each on 16 vCPUs (AMD EPYC, Intel Xeon).", "convergence of saddles, with the descents to their ends, by B3LYP-D4 in C-PCM water, in PySCF, 11 runs (21 atoms): 142 to 789 s each on 8 vCPUs (AMD EPYC, Intel Xeon).", "relaxation of the lowest candidates by B3LYP-D4 in C-PCM water, in PySCF, 6 runs (17 to 21 atoms): 70 to 271 s each on 8 vCPUs (AMD EPYC, Intel Xeon).", "vibrations by B3LYP-D4 in C-PCM water, in PySCF, 13 runs (17 to 21 atoms): 262 to 607 s each on 16 vCPUs (AMD EPYC, Intel Xeon).", "def2-TZVPD single points in PySCF, in four functionals in SMD water, and in ωB97M-V also in C-PCM and a vacuum, 22 runs (4 to 21 atoms): 14 to 921 s each on 4 vCPUs (AMD EPYC, Intel Xeon).", "relaxation of the lowest candidates by B3LYP-D4 in C-PCM water, in PySCF, 3 runs (4 to 13 atoms): 19 to 85 s each on 4 vCPUs (AMD EPYC, Intel Xeon).", "vibrations by B3LYP-D4 in C-PCM water, in PySCF, 3 runs (4 to 13 atoms): 12 to 189 s each on 4 vCPUs (AMD EPYC).", "search by a learned potential (OrbMol-v2) plus a model of solvation, 2 runs (4 to 8 atoms): 14 to 161 s each on 4 vCPUs (AMD EPYC)."]}